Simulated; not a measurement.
{"formula": "Ta3Mn4Ga", "space_group": "P4/mmm", "property": "Bader charges", "method": {"name": "r²SCAN, with Bader's analysis of the density", "program": "our DFT code", "known_error": "In our tests on over 100 crystals, our DFT code's and VASP's mean charges of an element differed by 0.01 e in the median, and by about 0.3 e at most, in perchlorates, where our DFT code's match a calculation with all the electrons."}, "notes": ["Sites are numbered by element in the order of the structure's list, and are given only where an element's atoms differ by 0.05 e or more.", "A Bader charge is not an oxidation state: in a salt it's usually smaller, and in an alloy it also counts how the atoms share the space.", "Our own script averages the atoms' charges, and gives any maximum of the density on a bond between two like atoms of a non-metal or metalloid to those atoms.", "Electrons between the atoms, as in an electride, count as an atom's unless the density has a maximum there.", "The values leave out spin–orbit coupling.", "The remaining notes are on the crystal's structure and ground state.", "r²SCAN can give a metal moments that are too large, or that the real one lacks, and can choose the wrong order.", "r²SCAN's large moments on Mn made several metals' volumes over 5% too large in our tests."], "caution": "The crystal's structure or ground state is in some doubt; see the notes after the results.", "values": {"mean_charges_e": {"Ta": 0.63, "Mn": -0.36, "Ga": -0.45}, "charges_of_unlike_sites_e": {"Ta1": 0.74, "Ta2": 0.57, "Mn1": -0.74, "Mn2": 0.02}, "mean_basin_volumes_Å3": {"Ta": 15.3, "Mn": 13.6, "Ga": 16.1}}, "structure": {"cell": {"a": 3.061, "c": 12.425}, "sites": [["Ta", "1a", 0, 0, 0], ["Ta", "2g", 0, 0, 0.2437], ["Mn", "2h", 0.5, 0.5, 0.1231], ["Mn", "2h", 0.5, 0.5, 0.3784], ["Ga", "1b", 0, 0, 0.5]], "relaxed_in": "r²SCAN", "starting_structure": "a calculated one from the Alexandria database"}, "ground_state": {"method": "r²SCAN", "program": "our DFT code", "energy_above_hull_meV_per_atom": 64, "magnetic_order": "ferromagnetic", "kind_of_order_is_decided_in_this_method": false}, "notes_on_the_results": {"notes": ["The remaining notes are on the crystal's structure and ground state.", "The magnetic order is undecided, since the lowest states are too close to rank with confidence."]}, "run_times": {"this_property": ["Our DFT code, r²SCAN single point with Bader charges (8 atoms, 784 k-points, spin-polarised): 84 s on 4 vCPUs (AMD EPYC)."]}}